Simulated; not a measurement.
{"material": "amorphous Hf₈₁Al₁₉ oxide", "nominal_atomic_percent": {"Al": 6.54, "Hf": 27.88, "O": 65.58}, "how_its_cells_were_made": "The learned potential PET-MAD-S 1.6 cooled 6 melts of about 99 atoms (starting temperature 4300 to 4500 K) at 96 to 290 K/ps, with its pressure corrected to DFT's, to 45% of their starting temperature, and then to 300 K in a few ps. VASP, in r²SCAN+rVV10 without spin, then relaxed each glass's atoms and volume at 0 K. Springs kept the hot anions from pairing. So fast a quench leaves more disorder than a real glass has, and the composition may really crystallise or unmix.", "cell": "Number 4 of 6. One cell's values scatter about the glass's.", "atoms_in_the_cell": {"Al": 6, "Hf": 28, "O": 65}, "structure": {"method": "A learned potential's quench, last relaxed in r²SCAN+rVV10 by our DFT code.", "cubic_cell_side_angstrom": 10.659, "positions_angstrom": {"Al": [[1.29, 0.78, 8.8], [3.92, 1.9, 10.05], [0.75, 8.65, 6.92], [10.02, 3.52, 8.1], [7.29, 3.68, 5.91], [0.95, 5.96, 8.44]], "Hf": [[7.73, 10.18, 8.74], [10.41, 9.04, 0.6], [5.09, 1.9, 3.8], [4.32, 4.34, 7.19], [9.95, 0.25, 3.13], [9.65, 1.95, 0.26], [7.08, 0.16, 5.28], [4.36, 0.12, 7.36], [1.18, 5.65, 2.41], [8.94, 5.31, 0.22], [1.23, 8.63, 3.77], [3.27, 7.18, 6.92], [3.05, 8.79, 1.0], [9.5, 3.43, 3.35], [6.53, 7.09, 6.22], [8.65, 7.31, 8.56], [5.89, 6.94, 0.84], [10.47, 0.98, 6.23], [2.27, 3.36, 4.69], [2.09, 1.4, 1.56], [3.31, 4.93, 10.37], [6.4, 3.5, 1.2], [5.1, 8.54, 3.61], [6.95, 2.62, 8.8], [4.61, 5.3, 4.12], [9.66, 6.02, 5.7], [6.8, 10.33, 1.7], [8.72, 7.13, 2.79]], "O": [[0.24, 2.0, 8.0], [6.87, 2.2, 4.9], [6.04, 3.35, 7.22], [5.03, 6.21, 7.54], [3.96, 3.42, 8.92], [3.19, 8.96, 3.22], [3.45, 0.33, 0.59], [5.16, 4.99, 0.49], [0.84, 10.28, 7.52], [0.08, 6.8, 4.06], [8.53, 0.17, 6.68], [1.93, 8.23, 5.63], [2.86, 4.89, 3.15], [9.1, 0.07, 1.15], [3.84, 7.08, 0.14], [9.93, 7.74, 6.8], [6.22, 1.63, 2.01], [1.51, 1.97, 5.76], [9.85, 5.13, 2.13], [5.1, 8.92, 1.41], [4.58, 7.21, 5.16], [5.16, 6.65, 2.75], [0.77, 1.06, 10.46], [6.16, 5.11, 5.45], [8.1, 6.96, 4.72], [0.56, 4.2, 4.01], [3.06, 0.98, 8.68], [7.47, 4.04, 10.07], [6.8, 9.94, 10.41], [9.56, 7.27, 0.87], [1.51, 9.05, 10.39], [9.37, 9.11, 9.41], [8.08, 5.99, 7.12], [1.55, 7.55, 8.0], [4.23, 3.28, 5.25], [7.17, 8.46, 7.75], [8.49, 3.16, 7.31], [5.66, 2.2, 10.33], [7.19, 8.31, 2.32], [8.03, 10.59, 3.54], [1.57, 7.57, 1.99], [7.45, 6.72, 10.05], [9.65, 1.77, 4.52], [5.54, 10.53, 3.42], [2.98, 5.26, 5.84], [10.02, 3.67, 9.89], [8.44, 3.03, 1.59], [0.22, 10.12, 4.85], [8.44, 1.35, 9.42], [4.13, 8.89, 7.45], [8.66, 4.36, 4.9], [10.12, 6.15, 9.34], [0.09, 2.05, 2.15], [4.87, 0.66, 5.6], [2.96, 2.92, 0.51], [1.15, 10.26, 2.2], [9.93, 8.84, 2.77], [5.47, 3.81, 3.0], [1.53, 5.23, 0.53], [7.44, 5.66, 1.72], [2.67, 5.47, 8.48], [0.14, 4.89, 7.2], [6.12, 0.66, 8.04], [3.0, 1.99, 3.29], [6.4, 8.91, 5.25]]}}, "density": {"method": "The volume that VASP's r²SCAN+rVV10 gave after the learned potential's quench.", "known_error": "It was 4% from the measured density (root mean square) in 45 oxide glasses and dense films.", "g_per_cm3": 8.5}, "thermal_conductivity": {"method": "Calculated by the harmonic theory of Allen and Feldman, in r²SCAN+rVV10 without spin, by our plane-wave PAW DFT code. That relaxed the cell's atoms again at its volume, to 0.003 eV/Å, and found its force constants by perturbation theory, at 500 eV and Γ. They were interpolated to 4×4×4 wavevectors, with the long-ranged forces of the Born charges. A mode's diffusivity sums its couplings to the others by the heat flux, and we gave that sum's delta function a Gaussian's standard deviation of 1.2 meV, which is four spacings of the lower half of the modes. The modes have Bose–Einstein statistics, and the structure is frozen at every temperature. Anharmonicity, the long free paths of sound waves, any electrons' heat and a film's interfaces are left out.", "known_error": "It usually reads low, and it failed its check on films. For about 55 bulk oxide glasses at room temperature, it gave a median 0.8 of the measured value, and 0.65 to 1.1 for eight in ten. About a quarter of those were measured as diffusivities, which we multiplied by our own heat capacities. For 19 oxide and nitride films the median was 0.8 too, but that range was 0.5 to 1.6, and it predicted the changes between one laboratory's films no better than assuming none. In–Zn and In–Ga–Zn oxides read 0.45 to 0.75, and no oxide of Hf or Zr could be checked. Other temperatures are nearly unchecked, and the cold values can be much lower still, as Si₃N₄'s was at 100 K.", "at_300_k_w_per_m_k": 0.86, "along_x_y_and_z_at_300_k_w_per_m_k": [0.867, 0.881, 0.833], "by_temperature_w_per_m_k": {"100 K": 0.41, "150 K": 0.571, "200 K": 0.697, "250 K": 0.791, "300 K": 0.86, "400 K": 0.948, "500 K": 0.998, "600 K": 1.03}}, "dielectric_response": {"method": "Perturbation theory in r²SCAN+rVV10 by our DFT code, on a shifted 2×2×2 mesh, with the ions' part from the harmonic modes at Γ. One soft mode can dominate that part in a cell.", "known_error": "These weren't themselves checked against measurements. In 356 oxide cells both constants were a median 2% above those of a method in VASP, whose static constant erred by about 25% against measured oxides. That one was 1.6 to 1.8 times too high for five of nine films with much La or Zr, and only 0.4 to 0.6 of the four highest measured constants, those of Nb₂O₅, SrTa₂O₆, LaLuO₃ and a bismuth borate.", "electronic_dielectric_constant": 4.1, "static_dielectric_constant": 17.5, "mean_born_charges_e": {"Al": 3.08, "Hf": 4.92, "O": -2.4}}, "notes_on_the_results": {"remarks": ["1 of the 6 melts showed Bragg peaks at first, and ended amorphous only when cooled again, faster."]}, "run_times": ["r²SCAN+rVV10 relaxation, perturbation theory with a field and Allen–Feldman sums in our DFT code (99 atoms): 719 s on 16 vCPUs (AMD EPYC)."]}